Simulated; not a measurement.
{"material": "amorphous SiO₂/largely crystalline HfO₂ with an oxide layer of 75% Te and 25% Ga", "family": "dipole layers between amorphous silica and largely crystalline hafnia", "design": {"dopant": "Ga", "codopant": "Te", "share": 75}, "added_cations_1e14_per_cm2": {"Ga": 1.81, "Te": 5.44}, "method": "Learned potentials made this structure. NEP89 quenched the two films, and PET-MAD relaxed them, and then, with every mass set to 25 u, melted the middle of the stack at 5000 K, held it at 3200 K for 4.5 ps, cooled it to 1400 K in 9 ps and then to 100 K, and relaxed it. r²SCAN at 500 eV (PAW, Γ point, dipole correction) then relaxed it for up to 12 steps, towards 0.12 eV/Å. Atoms tagged 0 stayed where the potentials put them, and those tagged 2 moved as one body. The undoped stacks' and crystalline oxides' values were calculated beforehand in the DFT code, with the same PAW files. A threshold shift is the vacuum step of a blank, which is the same stack with a layer of HfO₂, less this stack's.", "check_against_measurements": "This method missed its check: for six elements, differences between mean shifts were 0.32 V off, where 0.25 was allowed and predicting no change gives 0.44. That supports a large change's direction, and not its size. The other quantities are unchecked. No measured shift was compared for Ga. No measured shift was compared for Te.", "limits": "There is no silicon channel, gate metal or fixed charge, and the layer was put at the interface by hand. The potentials have no explicit long-range electrostatics. PET-MAD's energies favour large dipoles more than r²SCAN's do, so it probably exaggerates differences between layers. The slab's free faces can set its gap. The melt's height is fixed by an assumed volume for each oxide, which the added thickness mostly repeats.", "note": "This is one small glass. Its step scatters from glass to glass by 0.6 to 1.2 V, depending on the layer, so only the mean of many is a prediction. A state's shares are as the DFT code divides it among the atoms, and another division would give other shares.", "zero_of_the_shifts": "The blank only adds HfO₂ to HfO₂, which should shift nothing, yet its vacuum step lies 0.26 ± 0.05 V from that of the stack with no layer, for an unknown cause. So the zero of these shifts is unsure by about that much, and those from the blank were mostly more negative than the measured ones.", "threshold_shift_of_all_cells_V": {"mean": -0.64, "standard_error": 0.068, "cells": 127, "mean_from_the_stack_with_no_layer": -0.374}, "r2SCAN": {"vacuum_step_hafnia_less_silica_eV": -1.637, "slab_gap_eV": 2.823, "highest_filled_state_shares": {"O": 0.74, "Si": 0.01, "Hf": 0.01, "Ga": 0.0, "Te": 0.24}, "lowest_empty_state_shares": {"O": 0.44, "Si": 0.0, "Hf": 0.14, "Ga": 0.0, "Te": 0.41}, "threshold_shift_V": -0.14, "largest_force_left_eV_per_angstrom": 0.117, "dopants": {"Ga": {"effective_coordination_number": 4.64, "oxygen_bond_angstrom": 1.912, "share_of_its_oxygens_on_Si": 0.4, "share_of_its_oxygens_on_Hf": 0.6}, "Te": {"effective_coordination_number": 3.54, "oxygen_bond_angstrom": 1.955, "share_of_its_oxygens_on_Si": 0.43, "share_of_its_oxygens_on_Hf": 0.48}}, "Si_O_Si_bridges": 41, "oxygens_on_one_Si": 14, "O_O_bonds": 0}, "structure_from_the_learned_potentials": {"cell_angstrom": [10.5, 10.5, 30.0], "elements": "O O Si O Si Si Si O O O O Si O O O O O O O Si O Si O Si O Si Si O O Si O Si O O O O O Si O O Si O Si Si O O Si O O O O Si Si O O O Si O Si O O O O O O O O Si O Si Si O O O O O Hf O O Hf Hf Hf O O Hf O O O O O Hf O O Hf Hf Hf Hf O O O O O Hf O Hf O O O Hf O O O O O O O Hf Hf Hf Hf Hf O Hf Hf O O O O O O Hf O O Hf O O O Hf O O Hf O O O Ga Te Te Te O O O O Te O O O Te O O O O O O O Ga O Te", "tags": "10101110010010010110101010010010010000111011101000000100111001110110001011212111111121122221121212111121122121122222111111212111111121111221111111111111111111111111111", "positions_angstrom": [[3.49, 1.013, 9.835], [4.858, 1.587, 7.607], [4.905, 6.751, 9.538], [4.294, 5.002, 6.686], [4.535, 5.101, 13.886], [4.084, 1.326, 11.329], [2.996, 8.498, 14.015], [9.667, 4.363, 6.09], [8.791, 8.791, 8.233], [7.194, 4.197, 15.669], [9.619, 6.216, 7.753], [8.195, 3.984, 6.711], [4.43, 5.472, 10.448], [8.882, 0.385, 5.139], [7.023, 5.058, 6.355], [1.007, 6.029, 11.565], [2.601, 3.229, 5.874], [8.62, 0.628, 12.679], [5.514, 6.194, 14.64], [2.325, 1.642, 5.975], [9.072, 6.992, 12.381], [7.65, 1.052, 5.985], [0.966, 2.163, 10.139], [9.894, 7.629, 8.49], [4.242, 8.381, 12.966], [5.708, 5.776, 6.942], [1.197, 8.036, 6.214], [9.008, 8.989, 14.315], [0.794, 8.129, 7.811], [0.125, 5.529, 6.66], [5.346, 7.962, 10.565], [8.999, 10.402, 8.239], [2.305, 1.253, 7.578], [10.405, 2.64, 12.886], [0.942, 1.291, 5.232], [7.701, 0.554, 7.537], [5.988, 5.991, 8.53], [3.509, 1.893, 8.485], [7.904, 2.989, 13.474], [5.002, 0.016, 11.629], [5.353, 4.277, 11.121], [0.524, 9.231, 5.361], [5.332, 8.929, 11.903], [7.937, 2.813, 15.104], [3.21, 5.632, 13.137], [8.339, 3.732, 8.308], [1.643, 6.067, 13.06], [3.242, 3.494, 8.494], [4.696, 9.592, 7.051], [5.389, 7.23, 6.281], [7.774, 2.646, 5.932], [4.857, 0.524, 6.35], [4.173, 8.086, 6.958], [9.276, 5.089, 10.44], [3.883, 7.493, 8.452], [3.593, 0.827, 5.366], [8.266, 3.93, 9.956], [1.062, 10.175, 11.638], [9.959, 6.349, 11.188], [1.544, 5.079, 7.32], [6.196, 0.616, 5.451], [8.558, 2.631, 10.883], [4.83, 2.735, 11.062], [10.072, 7.529, 10.063], [0.556, 6.672, 5.593], [9.402, 0.28, 9.749], [6.818, 8.846, 12.593], [10.387, 0.167, 5.719], [2.803, 8.039, 6.098], [2.924, 4.26, 7.089], [8.902, 2.203, 12.413], [10.269, 0.291, 7.329], [5.114, 2.82, 21.44], [8.525, 0.927, 22.078], [6.106, 4.523, 23.037], [9.441, 1.048, 18.174], [1.831, 6.269, 24.014], [5.083, 6.267, 21.572], [3.387, 8.044, 15.523], [1.622, 3.042, 19.934], [2.428, 6.353, 19.907], [3.055, 3.044, 16.28], [4.132, 9.256, 17.679], [8.453, 8.143, 22.041], [9.516, 1.02, 23.792], [3.908, 0.943, 20.079], [2.585, 10.054, 14.167], [6.105, 1.022, 23.045], [8.302, 2.77, 24.139], [3.161, 8.021, 23.976], [6.994, 6.275, 22.419], [7.03, 1.611, 15.648], [9.742, 9.706, 20.222], [1.832, 9.766, 24.018], [4.136, 7.966, 22.216], [6.995, 2.772, 22.42], [8.353, 4.574, 19.765], [8.3, 6.265, 24.135], [1.484, 9.826, 18.276], [2.929, 1.584, 12.441], [1.24, 4.874, 19.103], [3.586, 8.223, 20.176], [9.518, 4.521, 23.779], [9.449, 6.061, 15.728], [5.016, 9.746, 19.52], [3.157, 1.019, 23.965], [0.08, 2.763, 23.076], [7.665, 6.409, 20.426], [6.995, 9.773, 22.423], [8.432, 4.492, 22.0], [2.668, 6.305, 22.133], [8.3, 9.767, 24.145], [0.079, 6.268, 23.079], [0.079, 9.766, 23.087], [6.104, 8.023, 23.046], [0.792, 4.516, 24.852], [4.113, 4.556, 22.181], [4.065, 1.073, 22.13], [9.271, 8.017, 16.06], [5.406, 2.734, 19.284], [1.228, 9.532, 20.385], [4.052, 3.239, 18.002], [9.517, 8.021, 23.788], [0.542, 5.749, 17.319], [3.159, 4.522, 23.964], [3.282, 4.437, 20.339], [9.356, 5.523, 18.385], [2.491, 9.786, 22.09], [7.042, 9.781, 20.355], [10.068, 3.21, 20.07], [5.6, 0.556, 16.448], [4.991, 9.763, 21.688], [0.791, 1.021, 24.861], [9.314, 1.295, 20.213], [8.9, 8.604, 17.88], [3.896, 1.249, 16.011], [6.305, 8.252, 18.584], [1.83, 2.768, 24.012], [0.79, 8.015, 24.859], [5.52, 4.584, 12.698], [8.262, 8.28, 19.71], [2.473, 6.75, 17.947], [6.589, 4.24, 18.903], [2.585, 2.725, 22.082], [0.375, 3.537, 14.613], [8.731, 9.13, 12.446], [1.383, 0.831, 13.334], [7.515, 5.81, 14.737], [0.908, 7.58, 20.272], [0.7, 7.789, 16.512], [6.081, 9.208, 15.871], [1.723, 2.235, 14.817], [5.455, 7.738, 16.879], [5.892, 0.913, 18.394], [4.135, 4.019, 14.988], [0.879, 1.127, 20.458], [0.916, 0.394, 9.858], [6.76, 4.34, 10.368], [1.712, 7.646, 13.509], [7.528, 2.484, 20.409], [1.605, 2.133, 18.002], [0.701, 5.167, 13.947], [9.475, 2.793, 15.594], [1.341, 4.27, 16.337], [2.416, 8.405, 17.112], [7.318, 7.031, 16.222], [0.531, 0.758, 17.268]]}, "structure_after_r2SCAN": {"cell_angstrom": [10.5, 10.5, 30.0], "elements": "O O Si O Si Si Si O O O O Si O O O O O O O Si O Si O Si O Si Si O O Si O Si O O O O O Si O O Si O Si Si O O Si O O O O Si Si O O O Si O Si O O O O O O O O Si O Si Si O O O O O Hf O O Hf Hf Hf O O Hf O O O O O Hf O O Hf Hf Hf Hf O O O O O Hf O Hf O O O Hf O O O O O O O Hf Hf Hf Hf Hf O Hf Hf O O O O O O Hf O O Hf O O O Hf O O Hf O O O Ga Te Te Te O O O O Te O O O Te O O O O O O O Ga O Te", "tags": "10101110010010010110101010010010010000111011101000000100111001110110001011212111111121122221121212111121122121122222111111212111111121111221111111111111111111111111111", "positions_angstrom": [[3.508, 1.02, 9.835], [4.858, 1.587, 7.607], [4.921, 6.762, 9.533], [4.294, 5.002, 6.686], [4.589, 5.134, 13.914], [4.085, 1.338, 11.332], [3.082, 8.481, 13.941], [9.667, 4.363, 6.09], [8.791, 8.791, 8.233], [7.337, 4.182, 15.636], [9.619, 6.216, 7.753], [8.195, 3.984, 6.711], [4.478, 5.497, 10.484], [8.882, 0.385, 5.139], [7.023, 5.058, 6.355], [1.083, 6.069, 11.482], [2.601, 3.229, 5.874], [8.631, 0.647, 12.636], [5.607, 6.228, 14.609], [2.325, 1.642, 5.975], [9.151, 7.009, 12.382], [7.65, 1.052, 5.985], [0.983, 2.143, 10.025], [9.894, 7.629, 8.49], [4.321, 8.321, 12.893], [5.708, 5.776, 6.942], [1.197, 8.036, 6.214], [9.012, 9.051, 14.251], [0.794, 8.129, 7.811], [0.125, 5.529, 6.66], [5.4, 7.998, 10.504], [8.999, 10.402, 8.239], [2.305, 1.253, 7.578], [10.561, 2.515, 12.855], [0.942, 1.291, 5.232], [7.701, 0.554, 7.537], [5.988, 5.991, 8.53], [3.509, 1.893, 8.485], [8.095, 3.05, 13.432], [5.009, 0.027, 11.631], [5.384, 4.281, 11.145], [0.524, 9.231, 5.361], [5.386, 8.944, 11.851], [8.08, 2.811, 15.052], [3.246, 5.617, 13.163], [8.339, 3.732, 8.308], [1.693, 6.08, 12.99], [3.242, 3.494, 8.494], [4.696, 9.592, 7.051], [5.389, 7.23, 6.281], [7.774, 2.646, 5.932], [4.857, 0.524, 6.35], [4.173, 8.086, 6.958], [9.303, 5.119, 10.427], [3.883, 7.493, 8.452], [3.593, 0.827, 5.366], [8.305, 3.946, 9.951], [1.002, 10.259, 11.673], [10.012, 6.367, 11.172], [1.544, 5.079, 7.32], [6.196, 0.616, 5.451], [8.674, 2.652, 10.853], [4.835, 2.748, 11.073], [10.078, 7.557, 10.059], [0.556, 6.672, 5.593], [9.414, 0.284, 9.744], [6.881, 8.881, 12.504], [10.387, 0.167, 5.719], [2.803, 8.039, 6.098], [2.924, 4.26, 7.089], [9.023, 2.191, 12.364], [10.269, 0.291, 7.329], [5.162, 2.915, 21.275], [8.582, 1.022, 21.95], [6.155, 4.606, 22.913], [9.429, 1.151, 18.071], [1.88, 6.353, 23.89], [5.122, 6.349, 21.46], [3.435, 7.984, 15.447], [1.759, 3.145, 19.654], [2.402, 6.477, 19.819], [3.096, 3.062, 16.286], [4.199, 9.318, 17.548], [8.516, 8.219, 21.912], [9.565, 1.104, 23.668], [3.986, 0.964, 19.956], [2.756, 10.053, 14.109], [6.153, 1.106, 22.92], [8.351, 2.854, 24.014], [3.21, 8.104, 23.851], [7.043, 6.358, 22.295], [7.193, 1.573, 15.545], [9.802, 9.833, 20.101], [1.88, 9.85, 23.893], [4.182, 8.05, 22.101], [7.044, 2.855, 22.295], [8.4, 4.676, 19.606], [8.349, 6.348, 24.01], [1.498, 9.937, 18.11], [2.904, 1.588, 12.414], [1.286, 4.972, 18.92], [3.61, 8.298, 20.059], [9.567, 4.604, 23.655], [9.514, 6.109, 15.632], [5.081, 9.781, 19.397], [3.206, 1.102, 23.841], [0.129, 2.846, 22.952], [7.687, 6.479, 20.311], [7.044, 9.856, 22.298], [8.488, 4.57, 21.864], [2.702, 6.423, 22.03], [8.349, 9.85, 24.021], [0.128, 6.352, 22.954], [0.127, 9.85, 22.963], [6.153, 8.106, 22.922], [0.84, 4.599, 24.728], [4.145, 4.64, 22.066], [4.1, 1.148, 22.008], [9.283, 8.091, 15.976], [5.486, 2.746, 19.173], [1.286, 9.667, 20.23], [3.816, 3.219, 18.199], [9.566, 8.104, 23.664], [0.603, 5.863, 17.182], [3.208, 4.606, 23.84], [3.213, 4.594, 20.297], [9.405, 5.765, 18.318], [2.543, 9.89, 21.964], [7.103, 9.813, 20.236], [10.127, 3.327, 19.861], [5.736, 0.532, 16.324], [5.051, 9.833, 21.571], [0.84, 1.104, 24.737], [9.4, 1.428, 20.096], [8.928, 8.817, 17.739], [4.105, 1.386, 15.946], [6.369, 8.303, 18.453], [1.879, 2.851, 23.888], [0.839, 8.098, 24.735], [5.545, 4.55, 12.734], [8.357, 8.354, 19.58], [2.465, 6.882, 17.857], [6.637, 4.258, 18.711], [2.674, 2.792, 21.988], [0.507, 3.561, 14.579], [8.784, 9.155, 12.381], [1.421, 0.794, 13.372], [7.61, 5.802, 14.699], [0.897, 7.711, 20.19], [0.719, 7.9, 16.384], [6.104, 9.163, 15.721], [1.823, 2.232, 14.819], [5.503, 7.728, 16.777], [5.969, 0.955, 18.26], [4.208, 4.122, 15.092], [0.968, 1.257, 20.305], [0.918, 0.372, 9.845], [6.801, 4.324, 10.406], [1.772, 7.662, 13.43], [7.568, 2.564, 20.293], [1.534, 2.159, 17.746], [0.685, 5.154, 13.791], [9.618, 2.766, 15.564], [1.417, 4.373, 16.206], [2.46, 8.511, 16.983], [7.384, 7.029, 16.182], [0.434, 0.789, 17.076]]}, "run_times": ["melt and quench of 2 cells with the learned potential PET-MAD, 64 runs (167 atoms): 2,304 to 5,700 s each on 4 vCPUs (AMD EPYC, Intel Xeon).", "r²SCAN relaxation, 128 runs (167 atoms): 124 to 1,288 s each on 16 vCPUs (AMD EPYC, Intel Xeon).", "HSE06 single point, 3 runs (167 atoms): 437 to 602 s each on 16 vCPUs (AMD EPYC)."]}